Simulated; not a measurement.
{"what": "The passage of one K atom through monolayer 1T-ZrS₂ with one S vacancy in the upper face.", "series": ["Metals through monolayer 1T-ZrS₂ with one S vacancy in the upper face (the metal changes)", "K through openings in monolayer 1T-ZrS₂ (the opening changes)", "K through sheets with one chalcogen vacancy in the upper face (the sheet changes)"], "method": "Plane-wave PAW DFT in our DFT code, with a smooth cutoff about 330 eV, Gaussian smearing of 0.01 eV, a dipole correction and a search for lower electronic states at each minimum and top. Structures, and every value that names no other method, are from r²SCAN+rVV10 on Γ alone, at its own lattice constant. The values of HSE06+rVV10, rev-vdW-DF2, RPBE are single points at those structures, and not their own minima or saddles. HSE06's rVV10 has our DFT code's own fitted damping. RPBE has no dispersion. Each value under energies includes the change that r²SCAN+rVV10 gave on a Γ-centred 3×3 k-mesh. The periodic cell is neutral, with one guest, and the sheet free-standing, with no substrate, metal film or field. Energies are static, with no zero-point or thermal terms, and with collinear spin and no spin–orbit coupling.", "search": "The learned potential PET-MAD-S 1.6 proposed the structures: it dropped the atom on up to ten spots of each face (or of one, where they're alike) and put it at 16 random places in the sheet, all within 2.7 Å of the defect's middle, and relaxed 15 ways through, of which 3 had their minima relaxed in DFT. The minima and tops given here were then relaxed in r²SCAN+rVV10, with every atom free and the cell fixed, the tops by a climbing elastic band. The atom was also dropped into the widest channel in r²SCAN+rVV10 itself. The path is the lowest over all those hops, which may be joined through copies by symmetry. Hops that looked far lower than the highest weren't climbed. No path was tried on which the atom stays behind in place of one of the sheet's, so a lower route may exist. The landings and the path were chosen on the coarser k-mesh. In choosing the deepest minimum, one more within 0.15 eV of the lowest was also compared on the finer one.", "lab_check": "The barriers are unchecked, as we found no measured one for a metal's passage through a known opening. Against related measurements, mostly on supported sheets or bulk crystals, r²SCAN+rVV10 missed two of our marks. Taking a top under the free atom's energy plus 0.3 eV as passable, it gave 4 of 5 reported outcomes (3 of them inferred with DFT's help), but not the only one that was blocked, Au at bilayer silica. For K on graphene it gave a binding 46% (0.46 eV) stronger, and a height just over 7% lower, than those on graphite, against marks of 25% and 7%. It met our marks on 6 bond lengths in graphene's holes (1.2% off on average; 4 are EXAFS fits of N-doped carbon powders) and on adatoms' sites and magnetism (5 of 6 right, but not Co's site).", "known_errors": "The search can miss a lower path or minimum. A second one, with other random starts and twice the effort, moved 5 of 58 random cases' barriers by over 0.1 eV: one down by 0.4 eV (53%), and four up by 8 to 14%. Another learned potential led DFT to a barrier over 0.1 eV lower in 2 of 27 (by 4 to 5%), and to such a deeper minimum in 1 of 28 (by 7% of its binding). Cells about twice as large moved 10 barriers by 0.05 eV on average (1.5% of their mean, but 45% of the smallest), and their binding energies by up to 7%, though the cases that depend most on the k-mesh weren't among them. In 4 cases VASP, on the same structures, differed by up to 0.02 eV in the barrier (at most 8%) and up to 0.13 eV in the binding energy (29% of that one).", "definitions": "A minimum counts if the guest has pulled none of the sheet's atoms from its place and lies within 3.5 Å of the defect's axis, or else only where no other was found. A landing is the lowest such one that an atom dropped from that side relaxed into, which can lie within the sheet, or at which the proposed paths stopped at over 1.9 Å from the middle on that side, if the way from there has the same top. A barrier is the path's top over that landing, so it leaves out the energy to get away again afterwards. The binding energy is the free atom's and the empty sheet's, less that of the deepest minimum that counts, which needn't lie on the path. A height is over the sheet's middle plane, as that lies about the atom. The solid metal is bcc K.", "empty_sheet": {"cell": "Zr16S31", "unstrained_lattice_constant_A": 3.678, "faces_are_alike": false, "widest_straight_channel_radius_to_the_nuclei_A": 2.06, "cell_moment_muB": {"r²SCAN+rVV10": 0.0, "HSE06+rVV10": 0.0, "rev-vdW-DF2": 0.0, "RPBE": 0.0}, "highest_filled_and_lowest_empty_level_from_the_upper_vacuum_eV": {"r²SCAN+rVV10": [-5.3, -5.15], "HSE06+rVV10": [-5.33, -5.0]}, "about": "This is the lowest form that was found from starts near the plain cut. One whose atoms have hopped to other sites could be lower.", "largest_move_as_the_opening_relaxed_A": 0.44}, "free_atom_moment_muB": {"r²SCAN+rVV10": 1.0, "HSE06+rVV10": 1.0, "rev-vdW-DF2": 1.0, "RPBE": 1.0}, "energies": {"barrier_from_above_eV": {"r²SCAN+rVV10": 3.91, "HSE06+rVV10": 3.62, "rev-vdW-DF2": 3.59, "RPBE": 3.69}, "barrier_from_below_eV": {"r²SCAN+rVV10": 4.14, "HSE06+rVV10": 3.82, "rev-vdW-DF2": 3.82, "RPBE": 3.92}, "binding_energy_eV": {"r²SCAN+rVV10": 2.86, "HSE06+rVV10": 2.69, "rev-vdW-DF2": 2.68, "RPBE": 2.41}, "top_over_the_free_atom_eV": {"r²SCAN+rVV10": 1.33, "HSE06+rVV10": 1.17, "rev-vdW-DF2": 1.18, "RPBE": 1.57}, "top_over_the_deepest_minimum_eV": {"r²SCAN+rVV10": 4.18, "HSE06+rVV10": 3.86, "rev-vdW-DF2": 3.86, "RPBE": 3.97}, "deepest_minimum_over_the_solid_metal_eV": {"r²SCAN+rVV10": -1.94}, "top_over_the_solid_metal_eV": {"r²SCAN+rVV10": 2.25}, "deepest_minimum_over_an_adatom_on_the_perfect_sheet_eV": {"r²SCAN+rVV10": 0.15, "HSE06+rVV10": 0.15, "rev-vdW-DF2": 0.15, "RPBE": 0.14}, "top_over_an_adatom_on_the_perfect_sheet_eV": {"r²SCAN+rVV10": 4.34, "HSE06+rVV10": 4.01, "rev-vdW-DF2": 4.01, "RPBE": 4.11}}, "agreement": {"barrier_from_above": "The 4 functionals span 0.32 eV (8% of r²SCAN+rVV10's value), and agree on the sign.", "binding_energy": "The 4 functionals span 0.45 eV (16% of r²SCAN+rVV10's value), and agree on the sign.", "top_over_the_free_atom": "The 4 functionals span 0.40 eV (30% of r²SCAN+rVV10's value), and agree on the sign."}, "rates": {"about": "log₁₀ of the passages a second of an atom at the upper landing, by Arrhenius's law with an assumed, and not calculated, attempt frequency of 10¹³ per second. It leaves out getting away on the far side, and the atom's leaving by easier ways.", "at_100_C": {"r²SCAN+rVV10": -39.8, "HSE06+rVV10": -35.9, "rev-vdW-DF2": -35.5, "RPBE": -36.8, "spread_in_decades": 4.3}, "at_400_C": {"r²SCAN+rVV10": -16.3, "HSE06+rVV10": -14.1, "rev-vdW-DF2": -13.9, "RPBE": -14.6, "spread_in_decades": 2.4}}, "landing_from_above": {"height_A": 3.31, "nearest_neighbours_A": {"S": [3.16, 3.16], "Zr": [4.11, 4.11]}, "guest_hirshfeld_moment_muB": 0.01, "guest_bader_charge_e": 0.9, "largest_move_of_a_sheet_atom_A": 0.13, "cell_moment_muB": {"r²SCAN+rVV10": 1.0, "HSE06+rVV10": 1.0, "rev-vdW-DF2": 1.0, "RPBE": 1.0}, "about_the_moments": "On the finer k-mesh r²SCAN+rVV10 gives the cell 1.21 μB, so these moments, and the splitting of any levels, come partly from the coarser one.", "highest_filled_and_lowest_empty_level_from_the_upper_vacuum_eV": {"r²SCAN+rVV10": [-4.28, -4.19], "HSE06+rVV10": [-4.34, -4.06]}}, "landing_from_below": {"height_A": -3.64, "nearest_neighbours_A": {"S": [3.08, 3.09, 3.1]}, "guest_hirshfeld_moment_muB": 0.0, "guest_bader_charge_e": 0.9, "largest_move_of_a_sheet_atom_A": 0.1, "cell_moment_muB": {"r²SCAN+rVV10": 1.0, "HSE06+rVV10": 1.0, "rev-vdW-DF2": 1.0, "RPBE": 1.0}, "about_the_moments": "On the finer k-mesh r²SCAN+rVV10 gives the cell 1.22 μB, so these moments, and the splitting of any levels, come partly from the coarser one.", "highest_filled_and_lowest_empty_level_from_the_upper_vacuum_eV": {"r²SCAN+rVV10": [-5.28, -5.2], "HSE06+rVV10": [-5.33, -5.04]}}, "deepest_minimum": {"height_A": 3.78, "nearest_neighbours_A": {"S": [3.1, 3.1, 3.15], "Zr": [3.85]}, "guest_hirshfeld_moment_muB": 0.0, "guest_bader_charge_e": 0.9, "sheet_bonds_opened": ["S–Zr from 2.61 to 4.67 Å"], "sheet_bonds_made": ["S–Zr from 4.64 to 2.67 Å"], "largest_move_of_a_sheet_atom_A": 3.39, "cell_moment_muB": {"r²SCAN+rVV10": 1.0, "HSE06+rVV10": 1.0, "rev-vdW-DF2": 1.0, "RPBE": 1.0}, "about_the_moments": "On the finer k-mesh r²SCAN+rVV10 gives the cell 0.22 μB, so these moments, and the splitting of any levels, come partly from the coarser one.", "highest_filled_and_lowest_empty_level_from_the_upper_vacuum_eV": {"r²SCAN+rVV10": [-4.05, -3.96], "HSE06+rVV10": [-4.08, -3.81]}}, "top_of_the_path": {"height_A": -0.83, "nearest_neighbours_A": {"S": [2.8, 2.83, 2.84], "Zr": [3.6, 3.68, 3.81, 3.81, 3.94]}, "guest_hirshfeld_moment_muB": 0.0, "guest_bader_charge_e": 0.79, "sheet_bonds_opened": ["S–Zr from 2.54 to 5.63 Å", "S–Zr from 2.54 to 5.45 Å", "S–Zr from 2.57 to 3.85 Å"], "sheet_bonds_made": ["S–Zr from 4.32 to 2.42 Å"], "largest_move_of_a_sheet_atom_A": 2.62, "cell_moment_muB": {"r²SCAN+rVV10": 1.0, "HSE06+rVV10": 1.0, "rev-vdW-DF2": 1.0, "RPBE": 1.0}, "about_the_moments": "On the finer k-mesh r²SCAN+rVV10 gives the cell 0.57 μB, so these moments, and the splitting of any levels, come partly from the coarser one.", "highest_filled_and_lowest_empty_level_from_the_upper_vacuum_eV": {"r²SCAN+rVV10": [-4.99, -4.8], "HSE06+rVV10": [-5.05, -4.66]}, "energy_of_bending_the_sheet_alone_eV": 3.94}, "path": {"about": "From above to below, in r²SCAN+rVV10, without the finer mesh. Energies count from the landing from above, and the images' include the smearing's entropy.", "steps": [{"minimum_eV": 0.0, "height_A": 3.31, "nearest_neighbours_A": {"S": [3.16, 3.16], "Zr": [4.11, 4.11]}}, {"hop": "climbed", "top_eV": 3.82, "images_height_A": [3.31, 3.4, 3.08, 2.84, 2.0, 0.79, -0.83, -2.76, -3.63], "images_eV": [0.0, 0.59, 2.06, 2.72, 2.83, 3.22, 3.82, 2.77, 1.99], "images_cell_moment_muB": [1.0, 1.0, 1.0, 1.0, 1.0, 1.0, 1.0, 1.0, 1.0]}, {"minimum_eV": 1.99, "height_A": -3.63, "nearest_neighbours_A": {"S": [3.06, 3.06, 3.06]}}, {"hop": "not climbed, as it looked far lower than the highest"}, {"minimum_eV": -0.22, "height_A": -3.69, "nearest_neighbours_A": {"S": [3.04, 3.12, 3.16]}}, {"hop": "not climbed, as it looked far lower than the highest"}, {"minimum_eV": -0.2, "height_A": -3.64, "nearest_neighbours_A": {"S": [3.08, 3.09, 3.1]}}], "crosses_this_far_from_the_axis_A": 1.0, "higher_paths_tops_eV": [4.26, 4.73]}, "structures": {"about": "Cartesian positions in Å, from r²SCAN+rVV10, of the guest and of 24 of the sheet's atoms about its way.", "cell": [[14.714, 0.0, 0.0], [-7.357, 12.742, 0.0], [0.0, 0.0, 17.0]], "empty": ["Zr -2.12 1.22 -0.30", "S -1.79 -1.03 -1.42", "Zr -3.71 4.32 0.07", "S -1.84 3.08 1.37", "S -3.85 2.22 -1.59", "Zr 0.00 -2.44 -0.30", "S 1.75 -3.13 1.37", "S 0.00 -4.44 -1.59", "Zr 2.12 1.22 -0.30", "S 3.59 0.05 1.37", "S 1.79 -1.03 -1.42", "Zr 0.00 4.25 0.01", "S 1.84 3.08 1.37", "S 0.00 2.06 -1.42", "S -1.85 5.32 -1.41", "Zr 3.68 -2.12 0.01", "S 3.85 2.22 -1.59", "Zr -5.59 1.06 0.07", "S -3.59 0.05 1.37", "S -5.53 -1.05 -1.41", "S -5.50 3.18 1.52", "Zr -3.68 -2.12 0.01", "S -1.75 -3.13 1.37", "S -3.68 -4.26 -1.41"], "landing_from_above": ["K -0.98 -0.57 3.11", "Zr -2.08 1.22 -0.42", "S -1.81 -1.04 -1.53", "Zr -3.73 4.30 0.11", "S -1.79 3.01 1.36", "S -3.88 2.25 -1.58", "Zr 0.02 -2.41 -0.42", "S 1.71 -3.05 1.36", "S 0.01 -4.48 -1.58", "Zr 2.08 1.20 -0.36", "S 3.53 0.04 1.36", "S 1.83 -1.04 -1.52", "Zr 0.00 4.26 0.00", "S 1.80 3.04 1.36", "S 0.01 2.10 -1.52", "S -1.88 5.31 -1.39", "Zr 3.69 -2.13 0.00", "S 3.87 2.23 -1.54", "Zr -5.59 1.08 0.09", "S -3.52 0.03 1.33", "S -5.55 -1.02 -1.42", "S -5.48 3.15 1.59", "Zr -3.72 -2.15 -0.06", "S -1.74 -3.06 1.33", "S -3.66 -4.30 -1.42"], "landing_from_below": ["K -0.01 0.02 -3.71", "Zr -2.13 1.23 -0.20", "S -1.78 -1.02 -1.40", "Zr -3.72 4.32 0.07", "S -1.83 3.11 1.40", "S -3.81 2.21 -1.57", "Zr 0.01 -2.46 -0.23", "S 1.78 -3.14 1.39", "S 0.00 -4.41 -1.58", "Zr 2.14 1.22 -0.21", "S 3.61 0.02 1.41", "S 1.78 -1.03 -1.41", "Zr 0.00 4.29 0.03", "S 1.83 3.11 1.39", "S 0.00 2.05 -1.40", "S -1.85 5.30 -1.42", "Zr 3.71 -2.14 0.02", "S 3.81 2.21 -1.57", "Zr -5.61 1.06 0.07", "S -3.61 0.02 1.41", "S -5.52 -1.05 -1.43", "S -5.51 3.18 1.51", "Zr -3.72 -2.14 0.02", "S -1.77 -3.14 1.39", "S -3.67 -4.25 -1.44"], "deepest_minimum": ["K -1.83 1.06 3.61", "Zr -1.81 1.05 -0.24", "S -1.71 -1.17 -1.49", "Zr -3.67 4.24 -0.11", "S -1.79 3.15 1.31", "S -3.65 2.10 -1.59", "Zr -0.23 -2.33 0.20", "S 1.86 -3.13 1.37", "S 0.04 -4.20 -1.44", "Zr 1.90 1.37 0.19", "S 3.64 -0.05 1.37", "S 0.06 -0.03 1.32", "Zr 0.02 4.31 -0.15", "S 1.86 3.34 1.53", "S 0.15 2.06 -1.50", "S -1.80 5.28 -1.62", "Zr 3.99 -2.31 0.24", "S 3.66 2.07 -1.44", "Zr -5.51 1.06 -0.11", "S -3.62 -0.01 1.31", "S -5.48 -1.09 -1.62", "S -5.46 3.15 1.37", "Zr -3.71 -2.17 -0.15", "S -1.96 -3.27 1.53", "S -3.62 -4.29 -1.57"], "top_of_the_path": ["K -1.58 0.81 -1.02", "Zr -3.67 1.99 1.67", "S -1.91 -1.78 -2.13", "Zr -3.58 4.58 0.28", "S -1.64 3.29 1.60", "S -3.95 2.36 -0.82", "Zr -0.06 -2.53 -0.70", "S 1.66 -3.01 1.19", "S 0.06 -4.69 -1.67", "Zr 2.16 1.32 -0.50", "S 3.58 0.05 1.27", "S 1.72 -0.94 -1.58", "Zr 0.10 4.25 -0.07", "S 1.87 3.00 1.35", "S 0.49 2.52 -1.82", "S -1.80 5.34 -1.39", "Zr 3.64 -2.06 -0.14", "S 4.04 2.31 -1.57", "Zr -5.64 0.62 -0.38", "S -3.76 -0.38 1.20", "S -5.60 -1.32 -1.82", "S -5.43 3.61 2.05", "Zr -3.64 -2.34 -0.45", "S -1.71 -3.06 1.10", "S -3.68 -4.59 -1.52"]}, "run_times": ["relaxation with r²SCAN+rVV10 in our DFT code (3 atoms): 7 s on 8 vCPUs (AMD EPYC).", "starting structures, relaxed by the learned potential PET-MAD-S 1.6 (47 atoms): 32 s on 4 vCPUs (AMD EPYC).", "r²SCAN+rVV10 relaxations in our DFT code, with searches for lower electronic states, 27 runs (47 to 48 atoms): 45 to 275 s each on 16 vCPUs (AMD EPYC, Intel Xeon).", "a search for resting places and paths, by the learned potential PET-MAD-S 1.6 (48 atoms): 521 s on 8 vCPUs (AMD EPYC).", "r²SCAN+rVV10 climbing elastic band in our DFT code, with a search for lower electronic states at its top, 3 runs (48 atoms): 664 to 1,801 s each on 16 vCPUs (AMD EPYC, Intel Xeon).", "single points in our DFT code, with searches for lower electronic states, by r²SCAN+rVV10, rev-vdW-DF2, RPBE, 7 runs (1 to 48 atoms): 65 to 3,282 s each on 16 vCPUs (AMD EPYC, AMD EPYC 9755, Intel Xeon).", "HSE06+rVV10 single point in our DFT code, started from r²SCAN+rVV10's, with searches for lower electronic states, 4 runs (48 atoms): 36 to 63 s each on one H100.", "single points in our DFT code, with searches for lower electronic states, by r²SCAN+rVV10 (47 atoms): 67 s on 16 vCPUs (Intel Xeon).", "HSE06+rVV10 single point in our DFT code, started from r²SCAN+rVV10's, with searches for lower electronic states, 2 runs (1 to 47 atoms): 12 to 36 s each on one H200.", "r²SCAN+rVV10 relaxation of the solid metal in our DFT code (1 atoms): 13 s on 8 vCPUs (AMD EPYC)."]}